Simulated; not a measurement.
{"formula": "Ni5RuZn4", "space_group": "P4/mmm", "property": "plasma frequency and Fermi velocity", "method": {"name": "r²SCAN", "program": "The DFT code and BoltzTraP2 26.3.1", "known_error": "In our tests on 28 metals, its plasma frequencies missed the measured ones by 13% in the median and were mostly too high, most of all in the magnets Fe and FeSn, at 1.7 and 2.6 times the measured."}, "notes": ["BoltzTraP2 interpolated the bands from 1134 irreducible k-points. The sums over the Fermi surface are at 300 K, without spin–orbit coupling. The plasma frequency is Drude's, unscreened. All electrons are taken to have one mean free path λ, which isn't calculated. Correlations that make electrons heavier are left out.", "These are the figures of the magnetic order that is given, and can change much with that order."], "caution": "The crystal's structure or ground state is in some doubt; see the notes after the results.", "values": {"plasma_frequency_eV": 4.69, "rms_fermi_velocity_1e5_m_per_s": 4.14, "resistivity_times_mean_free_path_1e-16_ohm_m2": 10.9, "lowest_plasma_frequency_eV": 4.1, "highest_plasma_frequency_eV": 4.96, "resistivity_times_mean_free_path_along_best_axis_1e-16_ohm_m2": 9.51, "resistivity_times_mean_free_path_along_worst_axis_1e-16_ohm_m2": 15.1, "spin_polarisation_of_current_percent": 4}, "structure": {"cell": {"a": 2.625, "c": 16.92}, "sites": [["Ni", "1a", 0, 0, 0], ["Ni", "2g", 0, 0, 0.1966], ["Ni", "2g", 0, 0, 0.3965], ["Ru", "1d", 0.5, 0.5, 0.5], ["Zn", "2h", 0.5, 0.5, 0.0983], ["Zn", "2h", 0.5, 0.5, 0.2953]], "relaxed_in": "r²SCAN", "starting_structure": "a calculated one from the Alexandria database"}, "ground_state": {"method": "r²SCAN", "program": "dft", "energy_above_hull_meV_per_atom": 43, "magnetic_order": "ferromagnetic", "kind_of_order_is_decided_in_this_method": false}, "notes_on_the_results": {"notes": ["The plasma frequency is 4.96 eV in the ab plane and 4.10 along c, with a root mean square of 4.69.", "The resistivity times λ is 9.51 × 10⁻¹⁶ Ω m² in the ab plane and 15.1 along c, with a harmonic mean of 10.9.", "The mean plasma frequency is 3.39 eV for the majority spin and 3.25 eV for the minority spin, which add in squares. In these sums the two spins have 0.31 and 0.27 states per eV and atom, with root-mean-square velocities of 4.09 and 4.18 × 10⁵ m/s. With one relaxation time, the current's spin polarisation is 4%, in favour of the majority spin.", "The remaining notes are on the crystal's structure and ground state.", "The magnetic order is undecided, since the lowest states are too close to rank with confidence. DFT often gives a metal weak moments that the real one lacks, so this one's may not be real.", "The ground state leaves out spin–orbit coupling, which is strong on Ru, and can change or remove the moments, and with them the order and any gap."]}, "run_times": {"this_property": ["r²SCAN single point with band energies, 8 runs (10 atoms, 676 k-points, spin-polarised): from 20 s (bands at 84 k-points) to 68 s (bands at 320 k-points) on 16 vCPUs (AMD EPYC), summing to 4.7 min.", "BoltzTraP2, band interpolation and Boltzmann transport, 4 runs (10 atoms, 26 bands): from 10 s (84 irreducible k-points) to 25 s (1,134 irreducible k-points) on 4 vCPUs (AMD EPYC), summing to 65 s.", "Together these used 79 vCPU-minutes."]}}